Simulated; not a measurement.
{"material": "amorphous SiO₂/largely crystalline HfO₂ with an oxide layer of 75% Tl and 25% Al", "family": "dipole layers between amorphous silica and largely crystalline hafnia", "design": {"dopant": "Al", "codopant": "Tl", "share": 75}, "added_cations_1e14_per_cm2": {"Al": 1.81, "Tl": 5.44}, "method": "Learned potentials made this structure. NEP89 quenched the two films, and PET-MAD relaxed them, and then, with every mass set to 25 u, melted the middle of the stack at 5000 K, held it at 3200 K for 4.5 ps, cooled it to 1400 K in 9 ps and then to 100 K, and relaxed it. r²SCAN at 500 eV (PAW, Γ point, dipole correction) then relaxed it for up to 12 steps, towards 0.12 eV/Å. Atoms tagged 0 stayed where the potentials put them, and those tagged 2 moved as one body. The undoped stacks' and crystalline oxides' values were calculated beforehand in the DFT code, with the same PAW files. A threshold shift is the vacuum step of a blank, which is the same stack with a layer of HfO₂, less this stack's.", "check_against_measurements": "This method missed its check: for six elements, differences between mean shifts were 0.32 V off, where 0.25 was allowed and predicting no change gives 0.44. That supports a large change's direction, and not its size. The other quantities are unchecked. Measured with Al alone, in other stacks: +40 mV for each 10¹⁴/cm² (Suarez-Segovia et al., IEEE Electron Device Letters), and +0.12 V for 0.56 nm of its oxide (Zheng et al., IEEE Transactions on Electron Devices, 2022). No measured shift was compared for Tl.", "limits": "There is no silicon channel, gate metal or fixed charge, and the layer was put at the interface by hand. The potentials have no explicit long-range electrostatics. PET-MAD's energies favour large dipoles more than r²SCAN's do, so it probably exaggerates differences between layers. The slab's free faces can set its gap. The melt's height is fixed by an assumed volume for each oxide, which the added thickness mostly repeats.", "note": "This is one small glass. Its step scatters from glass to glass by 0.6 to 1.2 V, depending on the layer, so only the mean of many is a prediction. A state's shares are as the DFT code divides it among the atoms, and another division would give other shares.", "zero_of_the_shifts": "The blank only adds HfO₂ to HfO₂, which should shift nothing, yet its vacuum step lies 0.26 ± 0.05 V from that of the stack with no layer, for an unknown cause. So the zero of these shifts is unsure by about that much, and those from the blank were mostly more negative than the measured ones.", "threshold_shift_of_all_cells_V": {"mean": -1.077, "standard_error": 0.091, "cells": 123, "mean_from_the_stack_with_no_layer": -0.815}, "r2SCAN": {"vacuum_step_hafnia_less_silica_eV": -0.245, "slab_gap_eV": 3.561, "highest_filled_state_shares": {"Si": 0.01, "O": 0.74, "Hf": 0.03, "Tl": 0.21, "Al": 0.0}, "lowest_empty_state_shares": {"Si": 0.35, "O": 0.6, "Hf": 0.0, "Tl": 0.04, "Al": 0.0}, "threshold_shift_V": -1.596, "largest_force_left_eV_per_angstrom": 0.076, "dopants": {"Al": {"effective_coordination_number": 3.99, "oxygen_bond_angstrom": 1.756, "share_of_its_oxygens_on_Si": 0.43, "share_of_its_oxygens_on_Hf": 0.43}, "Tl": {"effective_coordination_number": 4.14, "oxygen_bond_angstrom": 2.71, "share_of_its_oxygens_on_Si": 0.5, "share_of_its_oxygens_on_Hf": 0.67}}, "Si_O_Si_bridges": 42, "oxygens_on_one_Si": 11, "O_O_bonds": 0}, "structure_from_the_learned_potentials": {"cell_angstrom": [10.5, 10.5, 29.0], "elements": "Si O O O O Si Si O O O Si O Si O O Si Si O Si Si O O O O O O O Si O O Si O O O O O O O Si O Si Si O O Si O Si O O O O Si O O O O Si O O O Si O O Si O O Si O O Si Si Si O O O O Hf O O Hf Hf O O O O O Hf O O O O O Hf O O O Hf O O O O O O Hf O O Hf Hf Hf O O O O O Hf O O Hf Hf Hf O O Hf O O Hf O O O O Hf Hf O O Hf O Hf O Hf Hf O Hf Hf O Tl Tl Tl Al Al O Tl Tl O O O Tl O O", "tags": "11111010010010001101010101001101001111001001101010010010000111100101101111211121121112111212112221221111212212122111111222222121212211222212222211111111111111", "positions_angstrom": [[7.808, 5.68, 15.957], [6.983, 8.169, 12.224], [2.018, 8.439, 11.364], [0.111, 10.226, 11.88], [5.412, 3.358, 16.444], [1.683, 9.349, 5.947], [9.273, 6.691, 9.617], [3.358, 4.165, 8.543], [4.925, 0.256, 5.705], [9.056, 6.654, 11.115], [9.61, 0.079, 6.131], [5.833, 0.377, 8.171], [3.086, 2.083, 11.481], [0.012, 7.313, 8.823], [5.95, 8.423, 5.375], [5.747, 9.278, 8.441], [8.078, 1.734, 10.008], [2.109, 3.294, 11.882], [7.364, 8.308, 6.219], [5.857, 1.538, 11.992], [2.105, 6.207, 7.79], [0.366, 5.069, 12.795], [8.967, 1.576, 5.953], [8.99, 0.931, 13.315], [4.511, 8.769, 7.496], [5.629, 8.831, 9.944], [7.072, 8.589, 7.803], [4.584, 9.181, 5.902], [8.293, 0.178, 10.608], [2.518, 0.606, 11.896], [1.116, 0.447, 8.252], [4.484, 2.353, 12.209], [8.209, 4.13, 6.644], [3.106, 8.949, 5.224], [5.782, 4.01, 18.979], [2.726, 5.985, 12.26], [6.65, 2.165, 10.674], [5.539, 10.465, 11.894], [8.014, 2.541, 6.875], [8.266, 6.064, 8.544], [7.716, 1.195, 14.354], [0.682, 6.831, 7.419], [0.907, 7.991, 6.34], [9.393, 2.211, 10.94], [5.747, 8.88, 11.578], [1.533, 2.036, 8.237], [9.37, 0.755, 11.758], [8.243, 2.182, 8.447], [1.453, 5.116, 10.175], [2.145, 10.183, 7.259], [6.48, 2.259, 6.468], [1.568, 9.982, 11.217], [10.131, 0.107, 7.689], [10.202, 5.732, 6.763], [6.63, 1.846, 13.351], [7.892, 6.78, 6.05], [8.597, 5.654, 6.994], [3.987, 2.076, 7.277], [8.492, 9.428, 5.812], [7.331, 10.279, 15.014], [1.599, 4.853, 11.828], [3.553, 6.621, 9.912], [7.988, 7.23, 16.424], [5.31, 1.259, 6.909], [0.48, 10.253, 5.253], [3.456, 1.966, 9.906], [3.064, 2.584, 8.475], [1.338, 10.304, 9.675], [4.436, 8.009, 12.064], [2.675, 5.5, 9.11], [3.189, 7.272, 11.39], [5.035, 4.926, 16.27], [8.869, 9.108, 18.674], [9.404, 6.311, 18.397], [2.031, 9.268, 21.962], [5.113, 6.014, 17.521], [0.122, 7.574, 17.093], [8.051, 4.489, 17.196], [9.029, 9.268, 21.961], [2.022, 6.352, 19.591], [1.82, 2.285, 19.331], [3.781, 8.942, 23.775], [3.412, 7.868, 19.286], [1.604, 6.031, 17.666], [0.331, 0.08, 20.102], [2.026, 1.296, 21.761], [9.115, 4.351, 19.148], [7.992, 2.306, 15.479], [10.241, 2.561, 19.04], [5.53, 4.017, 21.961], [7.809, 2.64, 19.333], [9.031, 4.02, 21.964], [5.613, 9.496, 19.33], [2.232, 3.362, 17.754], [3.78, 1.25, 23.715], [0.279, 6.502, 23.726], [3.782, 10.381, 22.244], [6.677, 7.754, 19.666], [7.28, 6.5, 23.72], [2.031, 4.02, 21.959], [7.166, 0.044, 20.165], [5.582, 1.293, 18.264], [0.616, 7.863, 19.649], [5.41, 2.347, 19.916], [0.283, 3.69, 23.774], [3.888, 10.253, 20.115], [5.53, 7.796, 23.351], [0.279, 10.383, 22.245], [5.546, 5.917, 19.454], [7.279, 3.691, 23.776], [5.936, 9.219, 17.447], [0.279, 8.944, 23.774], [9.028, 1.297, 21.764], [2.202, 0.723, 18.286], [2.015, 9.444, 19.233], [3.742, 5.376, 20.171], [1.671, 8.815, 17.354], [8.997, 0.822, 19.421], [8.754, 7.485, 19.813], [9.029, 7.797, 23.352], [9.031, 6.548, 21.767], [3.781, 6.5, 23.723], [5.529, 2.545, 23.35], [5.528, 1.296, 21.764], [0.28, 1.25, 23.717], [7.058, 2.561, 17.32], [7.278, 8.942, 23.775], [0.336, 5.017, 20.143], [5.528, 6.544, 21.767], [0.532, 6.857, 15.305], [9.03, 2.545, 23.35], [2.029, 7.798, 23.355], [3.57, 2.683, 20.152], [7.598, 5.413, 20.123], [0.28, 5.135, 22.252], [5.531, 9.267, 21.959], [3.781, 5.134, 22.25], [7.281, 1.249, 23.722], [7.909, 9.343, 16.722], [7.28, 5.132, 22.249], [2.029, 6.548, 21.77], [2.03, 2.545, 23.347], [7.281, 10.383, 22.248], [3.78, 3.691, 23.775], [0.168, 1.908, 15.976], [1.332, 9.479, 14.796], [9.072, 8.185, 13.329], [0.021, 5.36, 14.501], [2.05, 4.676, 16.604], [9.805, 9.174, 16.117], [6.886, 5.585, 12.463], [4.085, 7.973, 16.141], [0.786, 4.166, 15.514], [3.536, 5.047, 15.717], [6.276, 5.504, 15.34], [3.75, 1.386, 16.351], [8.764, 5.37, 14.69], [8.232, 0.797, 17.553]]}, "structure_after_r2SCAN": {"cell_angstrom": [10.5, 10.5, 29.0], "elements": "Si O O O O Si Si O O O Si O Si O O Si Si O Si Si O O O O O O O Si O O Si O O O O O O O Si O Si Si O O Si O Si O O O O Si O O O O Si O O O Si O O Si O O Si O O Si Si Si O O O O Hf O O Hf Hf O O O O O Hf O O O O O Hf O O O Hf O O O O O O Hf O O Hf Hf Hf O O O O O Hf O O Hf Hf Hf O O Hf O O Hf O O O O Hf Hf O O Hf O Hf O Hf Hf O Hf Hf O Tl Tl Tl Al Al O Tl Tl O O O Tl O O", "tags": "11111010010010001101010101001101001111001001101010010010000111100101101111211121121112111212112221221111212212122111111222222121212211222212222211111111111111", "positions_angstrom": [[8.163, 5.546, 15.983], [7.128, 8.108, 12.145], [2.141, 8.401, 11.303], [0.19, 10.108, 11.849], [5.759, 3.229, 16.419], [1.683, 9.349, 5.947], [9.297, 6.645, 9.626], [3.358, 4.165, 8.543], [4.925, 0.256, 5.705], [9.16, 6.496, 11.124], [9.61, 0.079, 6.131], [5.833, 0.377, 8.171], [3.189, 2.03, 11.455], [0.012, 7.313, 8.823], [5.95, 8.423, 5.375], [5.747, 9.278, 8.441], [8.16, 1.678, 9.995], [2.235, 3.26, 11.835], [7.364, 8.308, 6.219], [5.97, 1.474, 12.048], [2.105, 6.207, 7.79], [0.506, 4.994, 12.798], [8.967, 1.576, 5.953], [9.072, 0.858, 13.223], [4.511, 8.769, 7.496], [5.643, 8.842, 9.944], [7.072, 8.589, 7.803], [4.584, 9.181, 5.902], [8.381, 0.1, 10.528], [2.591, 0.566, 11.86], [1.116, 0.447, 8.252], [4.584, 2.284, 12.192], [8.209, 4.13, 6.644], [3.106, 8.949, 5.224], [6.206, 3.823, 18.92], [2.843, 5.938, 12.226], [6.774, 2.105, 10.738], [5.663, 10.402, 11.942], [8.014, 2.541, 6.875], [8.266, 6.064, 8.544], [7.882, 1.124, 14.338], [0.682, 6.831, 7.419], [0.907, 7.991, 6.34], [9.524, 2.108, 10.868], [5.86, 8.825, 11.575], [1.533, 2.036, 8.237], [9.467, 0.649, 11.687], [8.243, 2.182, 8.447], [1.485, 5.104, 10.178], [2.145, 10.183, 7.259], [6.48, 2.259, 6.468], [1.653, 9.93, 11.188], [10.131, 0.107, 7.689], [10.202, 5.732, 6.763], [6.712, 1.785, 13.428], [7.892, 6.78, 6.05], [8.597, 5.654, 6.994], [3.987, 2.076, 7.277], [8.492, 9.428, 5.812], [7.529, 10.204, 15.008], [1.713, 4.81, 11.81], [3.613, 6.591, 9.878], [8.395, 7.088, 16.452], [5.31, 1.259, 6.909], [0.48, 10.253, 5.253], [3.52, 1.933, 9.872], [3.064, 2.584, 8.475], [1.374, 10.289, 9.658], [4.553, 7.946, 12.055], [2.675, 5.5, 9.11], [3.303, 7.232, 11.369], [5.384, 4.795, 16.254], [9.338, 8.887, 18.534], [9.819, 6.146, 18.409], [2.464, 9.076, 21.91], [5.454, 5.856, 17.522], [0.408, 7.499, 17.081], [8.416, 4.358, 17.201], [9.463, 9.076, 21.909], [2.437, 6.231, 19.522], [2.245, 2.274, 19.299], [4.215, 8.75, 23.723], [3.77, 7.763, 19.15], [1.963, 5.988, 17.58], [0.706, -0.107, 20.064], [2.46, 1.104, 21.709], [9.534, 4.183, 19.133], [8.276, 2.206, 15.449], [10.649, 2.397, 18.945], [5.963, 3.824, 21.909], [8.226, 2.471, 19.325], [9.464, 3.828, 21.912], [6.021, 9.33, 19.298], [2.668, 3.348, 17.744], [4.213, 1.057, 23.663], [0.712, 6.309, 23.674], [4.215, 10.189, 22.192], [7.086, 7.579, 19.612], [7.714, 6.308, 23.668], [2.465, 3.828, 21.907], [7.622, -0.177, 20.107], [5.979, 1.14, 18.252], [1.029, 7.712, 19.663], [5.812, 2.186, 19.906], [0.716, 3.498, 23.722], [4.309, 10.093, 20.082], [5.963, 7.604, 23.299], [0.713, 10.191, 22.193], [5.982, 5.728, 19.42], [7.712, 3.498, 23.724], [6.313, 9.043, 17.421], [0.713, 8.752, 23.722], [9.461, 1.104, 21.712], [2.623, 0.672, 18.327], [2.387, 9.351, 19.204], [4.164, 5.255, 20.117], [1.908, 8.802, 17.331], [9.417, 0.672, 19.365], [9.159, 7.341, 19.787], [9.463, 7.604, 23.3], [9.465, 6.355, 21.715], [4.215, 6.308, 23.671], [5.963, 2.352, 23.298], [5.961, 1.103, 21.712], [0.713, 1.058, 23.665], [7.403, 2.436, 17.324], [7.712, 8.749, 23.723], [0.806, 4.792, 20.076], [5.961, 6.351, 21.715], [0.8, 6.774, 15.278], [9.464, 2.353, 23.298], [2.463, 7.605, 23.303], [3.995, 2.573, 20.17], [8.013, 5.228, 20.092], [0.714, 4.943, 22.2], [5.964, 9.074, 21.907], [4.214, 4.942, 22.198], [7.714, 1.057, 23.67], [8.248, 9.252, 16.658], [7.714, 4.94, 22.197], [2.462, 6.355, 21.718], [2.464, 2.353, 23.295], [7.715, 10.191, 22.196], [4.213, 3.499, 23.723], [0.454, 1.789, 15.921], [1.682, 9.319, 14.75], [9.259, 8.03, 13.355], [0.316, 5.255, 14.522], [2.418, 4.612, 16.551], [10.104, 9.077, 15.959], [7.037, 5.487, 12.547], [4.336, 7.831, 16.247], [1.152, 4.069, 15.484], [3.905, 4.954, 15.657], [6.632, 5.403, 15.36], [4.096, 1.266, 16.334], [9.076, 5.213, 14.702], [8.605, 0.652, 17.508]]}, "run_times": ["melt and quench of 2 cells with the learned potential PET-MAD, 64 runs (158 atoms): 2,006 to 5,754 s each on 4 vCPUs (AMD EPYC, Intel Xeon).", "r²SCAN relaxation, 123 runs (158 atoms): 98 to 1,261 s each on 16 vCPUs (AMD EPYC, Intel Xeon).", "HSE06 single point, 4 runs (158 atoms): 378 to 661 s each on 16 vCPUs (AMD EPYC, Intel Xeon)."]}